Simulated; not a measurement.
{"step": "CC(CF3)O* → CF3CO* + C*", "face": "Rh(100)", "about": "Part of a network of reactions for the thermal atomic layer deposition of Rh on itself. The slab was cut from the crystal at rev-vdW-DF2's lattice (a = 3.811 Å), and is 7.6 Å thick, with its lowest 60% of atoms held. In rev-vdW-DF2 its surface energy is 14% above that of the lowest face that was tried, (111). In rev-vdW-DF2's tests of this slab with Cl, CO and an adatom, a finer k-mesh than the energies' moved an energy of adsorption by up to 0.01 eV (0.6%), a wider cell (where the site was the same) by 0.007 eV (0.4%), and more held layers by 0.02 eV (1.1%), where the percentages are of those energies' mean size.", "method": "Plane-wave PAW DFT in our DFT code. rev-vdW-DF2 made the structures and vibrations, from starts that learned potentials proposed, and r²SCAN+rVV10, optB88-vdW and RPBE are single points on those structures. optB88-vdW is close kin to rev-vdW-DF2, so their agreement shows little, and RPBE has no dispersion, so it binds large fragments too weakly. A star marks what is adsorbed. Each fragment is alone in its cell on a clean face, where a film that grows is crowded and rough. Energies are electronic, with no zero-point energy unless they say so. The slab is Rh80, with its lowest 48 atoms held, in a cell of 1.16 nm² by 25 Å, with a dipole correction. Its k-mesh is 2×2 shifted for structures and 3×3 for energies, which are extrapolated from a Gaussian smearing of 0.2 eV. Each energy had a search for lower electronic states. rev-vdW-DF2's also tested for a magnet, and the other methods have spin only where it found one. Wavenumbers are with the slab held still, so by the reduced mass the stretch of a bond to one of its atoms is too low, by up to about half where that atom is much the lighter. Reactants and products are each at their lowest found, and apart, from runs that aren't among those timed here. Atoms count as bonded within 1.22 times the sum of their covalent radii plus 0.1 Å, and hollows of different stacking aren't told apart.", "search": "The learned potential PET-MAD began 18 scans and 40 guesses with the bonds half made, and refined the lowest, which it also tried at 24 other places. Another learned potential climbed from 32 copies of the lowest tops. DFT tried 1 of the lowest paths, and a lower one may exist. Moves between sites and conformers are taken to be faster than the step. One calculator jumped between all these structures, which is the likely cause of any warning on its trajectory's energy.", "known_errors": ["Against 15 barriers of small molecules on Ru, Rh, Ir and NiAl, derived from measurements (three are those of functionals that match molecular beams, one of them RPBE), the mean absolute error was 0.41 eV (46% of the mean size) in rev-vdW-DF2, 0.50 (55%) in r²SCAN+rVV10, 0.35 (39%) in optB88-vdW and 0.16 (18%) in RPBE. On average rev-vdW-DF2 put the 7 from the gas 0.56 eV (77%) too low, the 5 splittings on the surface 0.29 eV (31%) too low and the 3 recombinations 0.28 eV (22%) too high. In rev-vdW-DF2, 29 differences between them of over 0.2 eV (0.87 on average) were 58% off, and 86% had the right sign. So rev-vdW-DF2 missed our pass mark (0.2 eV and 25%, with differences under 50% off and 85% right in sign). RPBE met it. Trends between faces are barely tested. No measured case had a halogen, a precursor or a large ligand, or was on Mo or a silicide.", "A random 162 steps were searched again on PET-MAD alone, about three times as hard and from another seed. In rev-vdW-DF2 its top was over 0.1 eV lower (about 14% of a typical barrier) in 24, and that much higher in 11. Only 10 of the lower ones were converged saddles that lead to the products, and those were at most 0.5 eV lower.", "As a test of the program alone, VASP made r²SCAN+rVV10 single points on the same structures for 1099 steps of smaller fragments without spin. Its barriers differed from our DFT code's by a mean 0.004 eV (0.6% of their mean size), and by at most 0.03."], "outcome": "The top is a saddle that was converged on DFT's forces, with a negative curvature along its mode. DFT relaxations from its two sides gave the structures before and after it. Those could stop at 0.05 eV/Å, so either may be a shelf and no true minimum.", "top_above_the_reactants_eV": {"rev-vdW-DF2": 0.73, "r²SCAN+rVV10": 0.72, "optB88-vdW": 0.79, "RPBE": 0.8, "range": "0.08 eV, 11% of their mean size (0.07 eV without RPBE)"}, "reaction_energy_eV": {"rev-vdW-DF2": -1.2, "r²SCAN+rVV10": -1.4, "optB88-vdW": -1.12, "RPBE": -0.96, "range": "0.44 eV, 38% of their mean size (0.28 eV without RPBE)", "signs": "agree"}, "rates": {"about": "By transition-state theory, at kT/h over the highest in free energy of the top and the two sides, with no tunnelling, diffusion or count of equivalent paths. Where two fragments meet, a constant is per site, and is to be multiplied by both coverages. The adsorbate's atoms vibrate harmonically on a rigid slab, with imaginary modes and those under 50 cm⁻¹ raised to that, which understates the entropy of what is loosely bound.", "°C": [200, 300, 400], "forward": {"rev-vdW-DF2_zero_point_change_to_the_top_eV": -0.05, "rev-vdW-DF2_prefactor_over_the_top_at_300_°C_per_s": "6.1e+12", "log10_rate_constant_per_s": {"rev-vdW-DF2": [5.5, 6.8, 7.7], "r²SCAN+rVV10": [5.6, 6.9, 7.8], "optB88-vdW": [4.9, 6.3, 7.3], "RPBE": [4.7, 6.2, 7.2], "range": [0.9, 0.7, 0.6], "range_without_RPBE": [0.7, 0.6, 0.5]}}, "backward": {"rev-vdW-DF2_zero_point_change_to_the_top_eV": -0.02, "rev-vdW-DF2_prefactor_over_the_top_at_300_°C_per_s": "1.5e+13", "log10_rate_constant_per_s": {"rev-vdW-DF2": [-7.2, -3.6, -1.1], "r²SCAN+rVV10": [-9.2, -5.2, -2.5], "optB88-vdW": [-7.0, -3.5, -1.0], "RPBE": [-5.5, -2.2, 0.2], "range": [3.7, 3.0, 2.7], "range_without_RPBE": [2.2, 1.7, 1.5]}}}, "in_rev-vdW-DF2": {"apart": {"CC(CF3)O*": "C to 4 Rh; C to 1 Rh; O to 1 Rh", "C*": "C to 5 Rh", "CF3CO*": "O to 2 Rh; C to 2 Rh"}, "along_the_path": {"before": {"eV_against_the_top_on_the_structures_mesh": -0.71, "parting_C1–C2_Å": 1.44, "bonded": "C to 4 Rh; C to 1 Rh; O to 1 Rh"}, "top": {"eV_against_the_top_on_the_structures_mesh": 0.0, "parting_C1–C2_Å": 1.85, "bonded": "C to 5 Rh; C to 1 Rh; O to 1 Rh"}, "after": {"eV_against_the_top_on_the_structures_mesh": -1.72, "parting_C1–C2_Å": 3.22, "bonded": "C to 5 Rh; C to 2 Rh; O to 2 Rh"}}, "at_the_top": {"bonds_to_the_slab_Å": {"C1–Rh(s)": [1.96, 1.98, 2.03, 2.18, 2.3], "C2–Rh(s)": [2.04], "O3–Rh(s)": [2.14]}, "own_bonds_Å": {"C1–C2": 1.85, "C2–O3": 1.27, "C2–C4": 1.55, "C4–F5": 1.35, "C4–F6": 1.35, "C4–F7": 1.35}, "bader_charge_e": -0.85, "bader_charges_e": {"C1": -0.51, "C2": 0.74, "O3": -1.0, "C4": 1.79, "F5": -0.65, "F6": -0.61, "F7": -0.61}, "work_function_eV": {"clean": 5.37, "with_it": 5.67}, "d_band_centre_of_the_bonded_atoms_when_clean_eV": -1.82, "largest_move_of_a_slab_atom_Å": 0.2, "wavenumbers_cm-1": "508i 23 35 62 136 148 217 255 349 402 439 502 538 549 595 691 852 1091 1109 1154 1342", "structure_Å": "C1 0.00 0.00 0.48; C2 1.15 0.34 1.89; O3 1.72 -0.77 2.12; C4 0.67 1.09 3.16; F5 -0.10 2.16 2.86; F6 -0.05 0.27 3.96; F7 1.74 1.52 3.84; Rh(s) 0.10 -0.06 -1.82; Rh(s) -1.35 1.37 0.11; Rh(s) -1.29 -1.45 0.10; Rh(s) 1.50 1.33 0.14; Rh(s) 1.51 -1.54 0.13"}}, "run_times": ["a search for a fragment's poses with the learned potential PET-MAD (87 atoms): 838 s on 16 vCPUs (AMD EPYC).", "a search for a step's saddles with the learned potential PET-MAD (87 atoms): 2,424 s on 16 vCPUs (Intel Xeon).", "rev-vdW-DF2 search for a saddle and its ends in our DFT code, with the learned potential PET-MAD choosing the steps (87 atoms): 559 s on 16 vCPUs (AMD EPYC).", "rev-vdW-DF2 relaxation of a slab in our DFT code (80 atoms): 67 s on 16 vCPUs (Intel Xeon).", "rev-vdW-DF2 single point on a slab in our DFT code, with a search for lower electronic states, 3 runs (80 to 87 atoms): 36 to 509 s each on 16 vCPUs (AMD EPYC).", "r²SCAN+rVV10 single point on a slab in our DFT code, with a search for lower electronic states, 2 runs (80 to 87 atoms): 157 to 197 s each on 16 vCPUs (AMD EPYC).", "optB88-vdW single point on a slab in our DFT code, with a search for lower electronic states, 2 runs (80 to 87 atoms): 69 to 129 s each on 16 vCPUs (AMD EPYC, Intel Xeon).", "RPBE single point on a slab in our DFT code, with a search for lower electronic states, 2 runs (80 to 87 atoms): 37 to 153 s each on 16 vCPUs (AMD EPYC, Intel Xeon).", "searches for saddles and their ends with a learned potential, and not DFT (87 atoms): 29 s on one shared H100.", "rev-vdW-DF2 force constants of an adsorbate by finite differences in our DFT code, 2 runs (87 atoms): 614 to 1,476 s each on 16 vCPUs (Intel Xeon)."]}